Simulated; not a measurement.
{"formula": "Ca3AgHf3F20", "space_group": "P6_3/m", "property": "magnetic ground state among collinear orders", "method": {"name": "r²SCAN", "program": "dft", "known_error": "On insulators without a U in our tests, it told rightly whether a magnet has a net moment or is an antiferromagnet in 124 of 135, missed measured ordered moments by 0.4 μB on average, and gave an order to 9 of 22 that really have none. Its competing phases and elements may have used any of our builds. Put on one zero, their energies agreed within 0.13 meV per atom in nine of ten, but about one magnetic run in fifty ended in another state."}, "notes": ["The moments are spins alone, and a site's is that within a sphere whose radius is about 0.4 of its atom's shortest bond."], "caution": "Some of these results are doubtful; see the notes after them.", "values": {"magnetic_order": "antiferromagnetic", "kind_of_order_is_decided_in_this_method": true, "net_moment_μB_per_formula_unit": 0.0, "site_moments_μB": {"Ag": [0.41, -0.41]}, "list_of_orders": [{"order": "spins opposed in all of the Ag–Ag pairs at 4.21 Å and 2/3 at 10.59 Å", "energy_meV_per_magnetic_atom": -70}, {"order": "the ground state's order (spins opposed in all of the Ag–Ag pairs at 4.21 Å and none at 10.59 Å)", "energy_meV_per_magnetic_atom": -70}, {"order": "spins opposed in none of the Ag–Ag pairs at 4.21 Å and 2/3 at 10.59 Å (0.2 μB on Ag)", "energy_meV_per_magnetic_atom": -23}, {"order": "parallel spins (0.2 μB on Ag)", "energy_meV_per_magnetic_atom": -23}, {"order": "no moments", "energy_meV_per_magnetic_atom": 0}]}, "structure": {"cell": {"a": 10.592, "c": 8.427}, "sites": [["Ag", "2a", 0, 0, 0.25], ["Ca", "6h", 0.1641, 0.4334, 0.25], ["Hf", "6h", 0.4154, 0.2775, 0.25], ["F", "2b", 0, 0, 0], ["F", "2c", "1/3", "2/3", 0.25], ["F", "6h", 0.0331, 0.7998, 0.25], ["F", "6h", 0.0589, 0.5873, 0.25], ["F", "6h", 0.2823, 0.0575, 0.25], ["F", "6h", 0.5507, 0.1845, 0.25], ["F", "12i", 0.1446, 0.4259, 0.5143]], "relaxed_in": "r²SCAN", "starting_structure": "a calculated one from the Materials Project"}, "ground_state": {"method": "r²SCAN", "program": "dft", "energy_above_hull_meV_per_atom": 13}, "notes_on_the_results": {"notes": ["By their coarse meshes of k-points, the list's energies can be several meV off.", "Spins are opposed in all of the Ag–Ag pairs at 4.21 Å. The spins form alternating (001) layers, 4.2 Å apart. The pairs that F bridges at over 140° are Ag–F–Ag at 4.21 Å (180°), all opposed.", "This is the lowest state found from 11 collinear starts. The list's distances and energies, per Ag, are from rougher runs with fewer k-points, on the structure relaxed from parallel spins. With the full k-points, and relaxed only where that promised a gain, this state lies 47 meV per Ag below parallel spins. Relaxing this order promised next to no gain, so its structure is the one to which the parallel start relaxed. The order that is lowest in the list has no final run to set against this one, so the pattern of the opposed spins is in doubt. In the list, the state at 0 is a metal.", "Its bands and formation energy have no values with spin–orbit coupling, since the further runs for that didn't find the crystal's gap again, even without the coupling.", "The sizes of their spin moments in μB with the coupling, and in brackets without it, are: Ag 0.38 (0.39).", "Without a U, the gap in r²SCAN of a compound with moments on an open d shell can be several times too narrow."]}}